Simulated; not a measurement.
{"formula": "Cu2O3", "space_group": "Fdd2", "property": "point defect", "of": {"defect": "interstitial Li"}, "method": {"name": "HSE06 supercell at one k-point, with the atoms held where r²SCAN left them after a search in PBEsol, and corrected for its size", "program": "VASP 6.6.1, with our DFT code for the band gap and the permittivities, and pydefect 0.10.1 for the correction"}, "notes": ["Charges from +1 to −1 were calculated, in a supercell of 80 atoms whose images lie 9.6 Å apart. There, at one mean-value k-point, away from Γ, VASP relaxed eight defect structures with PBEsol, and then, with r²SCAN, the best at each charge that the defect held. A relaxation stops, often at its first step in the second functional, once it is predicted to gain under 4 meV more in the first or 8 meV in the second, and that gain is counted. One that runs out of steps may have up to 50 meV left. The size correction (after Kumagai and Oba) uses a static permittivity of 11.3 to 17.8 by axis, from our DFT code's perturbation theory with r²SCAN. That functional gives this crystal a direct gap of only 0.42 eV, so the permittivity is a rough one, from a coarse k-mesh that avoids the points of high symmetry.", "Only its likeliest places were calculated, so a lower one may have been missed. Only the nearest neighbours are listed, so longer bonds may be left out."], "caution": "Some of these results are doubtful; see the notes after them.", "structure": {"cell": {"a": 9.577, "b": 11.875, "c": 3.446}, "sites": [["Cu", "16b", 0.1165, 0.2031, 0], ["O", "8a", 0, 0, 0.0763], ["O", "16b", 0.018, 0.3318, 0.1223]], "relaxed_in": "r²SCAN", "starting_structure": "a calculated one from the Alexandria database"}, "values": {"host_band_gap_eV": 1.54, "stable_charges": [1, 0], "transition_levels": [{"charges": "+1/0", "above_valence_band_eV": null, "below_conduction_band_eV": null}]}, "ground_state": {"method": "r²SCAN", "program": "our DFT code", "energy_above_hull_meV_per_atom": 73, "magnetic_order": "none"}, "notes_on_the_results": {"notes": ["VASP then ran HSE06 on two of the defect's structures and on the perfect cell, with the atoms held. Those are the states that were stable in r²SCAN or might become so, and the hybrid hasn't tested any other charge. The valence-band top is the perfect cell's highest level, moved by r²SCAN's step from its k-point to the true top, and the gap of 1.5 eV is HSE06's by our DFT code.", "A carrier that is widely spread in r²SCAN isn't shown to be localised in the hybrid. In so small a cell its exchange with itself and the size correction then make its level too deep, so that isn't settled.", "As the Fermi level rises through the gap, the defect's charge goes from +1 to 0. (+1/0) isn't settled, and came out 1.01 eV above the valence-band top and 0.53 eV below the conduction-band bottom. No negative state was found to be stable in the gap.", "Counting from the valence-band top, the study from r²SCAN's energies, in the same gap, has (+1/0) not settled.", "At a charge of +1, it has 5 O at 1.90 to 2.29 Å, and one Cu atom has moved 1.1 Å away from it. At a charge of 0, with one unpaired electron and 37% of the atoms' spin on one Cu, it has 5 O at 1.90 to 2.30 Å, and one Cu atom has moved 1.1 Å away from it.", "At a charge of 0, HSE06 leaves a force of 1.4 eV/Å, net of any in the perfect cell, on an atom, so that state might gain up to some tenths of an eV by relaxing.", "Not every starting structure settled in the search for a distortion that traps an electron at a charge of +1, so a lower state at a charge of 0 may have been missed.", "The remaining notes are on the crystal's structure and ground state.", "In r²SCAN, a gap as narrow as this crystal's is often half the real one, or less."], "on_the_method": {"known_error": "This sort of defect wasn't checked systematically, but donors' levels deeper than 0.1 eV were 0.3 eV from measured ones on average, and anion vacancies' 0.5 eV."}}, "run_times": {"this_property": ["Our DFT code, r²SCAN single point (10 atoms, 160 k-points): 12 s on 4 vCPUs (Intel Xeon).", "Our DFT code, HSE06 single point with band energies (10 atoms, 192 k-points, bands at 3 k-points): 3.2 min on 16 vCPUs (Intel Xeon).", "Our DFT code, r²SCAN single point with band energies (10 atoms, 192 k-points, bands at 4 k-points): 13 s on 4 vCPUs (Intel Xeon).", "Our DFT code, r²SCAN DFPT permittivity and Born charges with their ground state (10 atoms, 81 k-points): 12 min on 4 vCPUs (Intel Xeon).", "Our DFT code, r²SCAN DFPT Γ-point phonons with their ground state (10 atoms, 81 k-points): 15 min on 16 vCPUs (AMD EPYC).", "pydefect, finite-size charge corrections, 9 runs: 2 to 3 s each on 4 vCPUs, summing to 21 s.", "Its runs, timed or not, include those on the perfect crystal, and the semilocal search for the defect's structures."]}}